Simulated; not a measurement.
{"formula": "TiFe4Pt", "space_group": "F-43m", "property": "relaxed structure and formation energy", "method": {"name": "r²SCAN", "program": "dft", "known_error": "On magnetic metals in our tests, it missed measured formation enthalpies by 0.08 eV per atom and volumes by 2% on average. Its competing phases and elements may have used any of our builds. Put on one zero, their energies agreed within 0.13 meV per atom in nine of ten, but about one magnetic run in fifty ended in another state."}, "notes": ["A learned potential took the relaxation's first steps, and DFT finished it. No distortion of lower symmetry was looked for, except any that an order of spins or orbitals brings, so the crystal may be unstable against one.", "The values with spin–orbit coupling rest on a further run, with no atom moved and the spins started along c. All the others leave it out.", "The hull is built from a list of measured and predicted phases of these elements, in the same method. Most of those were relaxed by a learned potential and then loosely by DFT, which in a few left the potential's cell as it was.", "In our tests the cohesive energies of 22 transition metals missed by 0.4 eV per atom on average, and a compound carries its elements' errors in proportion.", "The states at the Fermi level are averaged over about 0.1 eV.", "The formation energy is relative to ω-Ti (lower in r²SCAN than its usual form), ferromagnetic bcc Fe and fcc Pt.", "Our list of phases has no other structure of this formula, so none was compared.", "r²SCAN puts the magnetic metals Cr, Fe and Co too low in energy beside many of their compounds, so one that has been made can seem unstable, most of all where that element is among its competing phases. In our tests, the formation energies of CoSb, Co₂P, Zr₂Co, HfCo₂, FeGe, FeSi and Cr₃Si lay about 0.1 to 0.2 eV per atom above measured ones, but those of Pt's alloys with Cr or Fe (CrPt₃, FePt, FePt₃ and Fe₃Pt) lay about as far below.", "r²SCAN can give a metal moments that are too large, or that the real one lacks, and can choose the wrong order."], "structure": {"cell": {"a": 6.784}, "sites": [["Ti", "4a", 0, 0, 0], ["Fe", "16e", 0.6253, 0.6253, 0.6253], ["Pt", "4c", 0.25, 0.25, 0.25]], "relaxed_in": "r²SCAN", "before_relaxation": {"source": "a calculated one from the Alexandria database", "space_group": "F-43m", "cell": {"a": 6.736}, "sites": [["Ti", "4a", 0, 0, 0], ["Fe", "16e", 0.6257, 0.6257, 0.6257], ["Pt", "4c", 0.25, 0.25, 0.25]]}}, "values": {"formation_energy_eV_per_atom": -0.251, "energy_above_hull_meV_per_atom": 84, "cohesive_energy_eV_per_atom": 5.09, "band_gap_eV": 0.0, "states_at_fermi_level_per_eV_per_atom": 0.95, "unenhanced_sommerfeld_coefficient_mJ_per_K2_per_mol_of_atoms": 2.24, "density_g_per_cm3": 9.92, "volume_Å3_per_atom": 13.01, "magnetic_order": "ferrimagnetic", "kind_of_order_is_decided_in_this_method": true, "net_moment_μB_per_formula_unit": 9.38, "formation_energy_with_spin_orbit_eV_per_atom": -0.25, "band_gap_with_spin_orbit_eV": 0.0, "states_at_fermi_level_with_spin_orbit_per_eV_per_atom": 0.92, "dimensions_of_bonding": 3, "is_polar": false, "nearest_neighbours_Å": {"Fe–Fe": 2.39, "Fe–Pt": 2.81, "Ti–Fe": 2.81}, "neighbours": {"Ti": "12 Fe at 2.81 Å and 4 Pt at 2.94 Å", "Fe": "6 Fe (3 at 2.39 and 3 at 2.40 Å), 3 Ti at 2.81 Å and 3 Pt at 2.81 Å [icosahedron]", "Pt": "12 Fe at 2.81 Å and 4 Ti at 2.94 Å"}, "lowest_mixture_of_other_formulas": [{"formula": "Fe", "share_of_atoms": 0.667}, {"formula": "TiPt", "space_group": "P2_1/m", "share_of_atoms": 0.333, "formation_energy_eV_per_atom": -1.005, "structure_is_by_analogy": true}], "energy_above_that_mixture_meV_per_atom": 84}, "run_times": {"relaxation_and_ground_state": ["The learned potential PET-OMat, first guess at the structure, which DFT may not use (6 atoms): 19 s on 4 vCPUs (AMD EPYC).", "r²SCAN single point (6 atoms, 5×5×5 k-mesh, spin-polarised): 13 s on 4 vCPUs (AMD EPYC).", "r²SCAN relaxation (6 atoms, 8×8×8 k-mesh, spin-polarised, 5 steps): 18 s on 4 vCPUs (AMD EPYC).", "r²SCAN relaxation (12 atoms, 256 k-points, spin-polarised, 7 steps): 32 s on 16 vCPUs (AMD EPYC).", "r²SCAN single point, 13 runs: from 8 s (6 atoms, 8×8×8 k-mesh, light settings) to 36 s (12 atoms, 256 k-points, spin-polarised, light settings) on 4 vCPUs (AMD EPYC), summing to 4.5 min.", "r²SCAN single point, 2 runs (12 atoms, spin-polarised): 23 s (256 k-points, light settings) and 31 s (600 k-points) on 16 vCPUs (AMD EPYC).", "r²SCAN single point with band energies (6 atoms, 11×11×11 k-mesh, bands at 108 k-points, spin-polarised): 27 s on 4 vCPUs (AMD EPYC).", "r²SCAN single point with density of states (6 atoms, 6×6×6 k-mesh, 12×12×12 k-mesh for the density of states, spin-polarised): 17 s on 4 vCPUs (AMD EPYC).", "r²SCAN+SOC single point with density of states (6 atoms, 6×6×6 k-mesh, 12×12×12 k-mesh for the density of states): 21 s on 16 vCPUs (AMD EPYC).", "Together these used 53 vCPU-minutes."]}}